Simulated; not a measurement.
{"subject": "Segregation of Ru in place of Si to the Σ5 (310)[001] symmetric tilt boundary of CoSi2 (fluorite)", "series": ["Guests in place of Si at the Σ5 (310)[001] symmetric tilt boundary of CoSi2 (fluorite), in which the guest changes", "Ru in place of Si at the grain boundaries of CoSi2 (fluorite), in which the boundary changes"], "method": "Plane-wave PAW r²SCAN, at a cutoff of 510 eV, with no spin–orbit coupling, zero-point energy or entropy. The periodic cell has 174 sites and one guest for every 0.89 nm² of the boundary, 8.4 Å from its images. Its size is fixed, and its second boundary, whose atoms are held, is 12.4 Å away. The learned potential PET-MAD proposed forms at the boundary from 142 starts. r²SCAN relaxed 7 of those forms, mostly the likeliest to be lowest. The perfect crystal, in a cell of 96 sites, was searched likewise. Throughout, the perfect crystal included, the guest replaces one Si atom. It may prefer another sort of site, which isn't compared here. A guest beside a vacancy wasn't tried, and a large one may lie lower there. Relaxations ran to 0.015 eV/Å, looser than the program's default, on 4 k-points with a Gaussian smearing of 0.25 eV. Each energy is a single point on 26 k-points, at a smearing of 0.15 eV, with a search for lower electronic states, extrapolated to no smearing. In those the program solves a few k-points and interpolates to the rest, which isn't its default, and the search's trials take a coarser mesh. The other cells' meshes are about as dense. The other methods are such single points on r²SCAN's lowest structures, scaled to their own volume of CoSi2: PBEsol (390 eV, lengths × 0.9993) and RPBE (390 eV, lengths × 1.0144). Neighbours are an element's atoms up to 1.25 times as far as its nearest. A segregation energy is a form's energy less that of the guest's lowest form in the perfect crystal, so a negative one means that the boundary binds it. Whether the guest would dissolve or precipitate isn't tested.", "known_errors": "In our tests on 6 cases in conducting compounds, twice the area moved the lowest segregation energy by 0.03 eV on average (3% of the mean size, and at most 0.05 eV), and the change in the work of separation by 0.02 eV on average (2% of the mean size, and at most 0.03 eV). Harder searches on other potentials found a form over 0.05 eV lower, in the bulk or at the boundary, in 1 of 20 random cases, and on the faces in 1 of 20. The wider cells were of NiAl, RuAl and TiN, the searches were in those, ZrN and TaN, and neither had a silicide or an antisite. ", "lab_check": "Too few measurements could be compared to pass or fail our segregation energies in conducting compounds. Against the only one, a loosely measured free energy in NiAl, r²SCAN bound the guest too strongly, by 438% of the measured size.", "clean_boundary": {"method": "r²SCAN", "crystal": "fluorite", "sigma": 5, "disorientation_deg": 36.87, "energy_J_m2": 1.29, "excess_volume_A": 0.22, "work_of_separation_J_m2": 3.41, "roomiest_hole_radius_A": 2.49, "roomiest_hole_radius_in_the_bulk_A": 2.3, "repeat_in_coincidence_cells": 2, "found_by": "A search of 6,984 trials on interatomic potentials, ranked by the learned PET-MAD, varied the grains' slide, the boundary's number of atoms and its repeat, at the crystal's composition. r²SCAN relaxed the lowest candidates, and this is the lowest of those that ended soundly, or the simplest that ties with it. Another form lies within 3% of its energy."}, "in_the_perfect_crystal": [{"form": "in place of Si", "r²SCAN": {"site_without_the_guest": {"neighbours": "4 Co at a mean 2.30 Å and 6 Si at a mean 2.66 Å", "Voronoi_volume_A3": 13.5}, "guest_to_neighbours_A": {"Co": [2.3, 2.31, 2.31, 2.31], "Si": [2.68, 2.68, 2.68, 2.68, 2.68, 2.68]}, "guest_Voronoi_volume_A3": 13.7, "largest_move_of_the_host_A": 0.03, "guest_Bader_charge_e": -0.09}}], "at_the_boundary": [{"form": "off its site, 0.9 Å from the plane, with one Si site left empty 1.6 Å away", "such_places_per_nm2": 1.12, "r²SCAN": {"site_without_the_guest": {"neighbours": "3 Co at a mean 2.26 Å and 5 Si at a mean 2.59 Å", "Voronoi_volume_A3": 13.5}, "guest_off_that_site_A": 1.58, "guest_to_neighbours_A": {"Si": [2.32, 2.35, 2.35, 2.39, 2.57, 2.77, 2.88], "Co": [2.65, 2.71, 2.77, 2.91, 2.96]}, "guest_Voronoi_volume_A3": 13.2, "largest_move_of_the_host_A": 0.43, "guest_Bader_charge_e": -0.86, "segregation_energy_eV": -1.29}}, {"form": "off its site, 3.2 Å from the plane, with one Si site (the roomiest) left empty 2.4 Å away", "such_places_per_nm2": 1.12, "r²SCAN": {"site_without_the_guest": {"neighbours": "1 Co at a mean 2.18 Å and 6 Si at a mean 2.53 Å", "Voronoi_volume_A3": 15.0}, "guest_off_that_site_A": 2.36, "guest_to_neighbours_A": {"Si": [2.32, 2.32, 2.33, 2.33, 2.65, 2.67, 2.68, 2.7], "Co": [2.66, 2.67, 2.68, 2.68, 2.91]}, "guest_Voronoi_volume_A3": 12.1, "largest_move_of_the_host_A": 0.2, "guest_Bader_charge_e": -1.03, "segregation_energy_eV": -1.05}}, {"form": "in place of Si, 0.2 Å from the plane", "such_places_per_nm2": 1.12, "r²SCAN": {"site_without_the_guest": {"neighbours": "5 Co at a mean 2.46 Å and 5 Si at a mean 2.66 Å", "Voronoi_volume_A3": 13.6}, "guest_to_neighbours_A": {"Si": [2.35, 2.4, 2.53, 2.53, 2.68], "Co": [2.6, 2.64, 2.65, 2.65, 2.66]}, "guest_Voronoi_volume_A3": 13.8, "largest_move_of_the_host_A": 0.32, "guest_Bader_charge_e": -0.45, "segregation_energy_eV": -0.8}}, {"form": "off its site, 1.0 Å from the plane, with one Si site left empty 1.7 Å away", "such_places_per_nm2": 1.12, "r²SCAN": {"site_without_the_guest": {"neighbours": "4 Co at a mean 2.29 Å and 3 Si at a mean 2.51 Å", "Voronoi_volume_A3": 13.7}, "guest_off_that_site_A": 1.68, "guest_to_neighbours_A": {"Si": [2.35, 2.36, 2.37, 2.41, 2.51, 2.63], "Co": [2.69, 2.7, 2.72, 2.99, 3.03, 3.05]}, "guest_Voronoi_volume_A3": 13.5, "largest_move_of_the_host_A": 0.3, "guest_Bader_charge_e": -0.76, "segregation_energy_eV": -0.78}}, {"form": "off its site, 3.0 Å from the plane, with one Si site left empty 2.0 Å away", "such_places_per_nm2": 1.12, "r²SCAN": {"site_without_the_guest": {"neighbours": "3 Co at a mean 2.33 Å and 6 Si at a mean 2.64 Å", "Voronoi_volume_A3": 14.4}, "guest_off_that_site_A": 2.02, "guest_to_neighbours_A": {"Si": [2.31, 2.31, 2.34, 2.52, 2.61, 2.78, 2.79, 2.87], "Co": [2.69, 2.71, 2.74, 2.75, 3.08]}, "guest_Voronoi_volume_A3": 12.7, "largest_move_of_the_host_A": 1.21, "guest_Bader_charge_e": -0.85, "segregation_energy_eV": -0.72}}, {"form": "off its site, 3.0 Å from the plane, with one Si site left empty 2.0 Å away", "such_places_per_nm2": 1.12, "r²SCAN": {"site_without_the_guest": {"neighbours": "3 Co at a mean 2.30 Å and 6 Si at a mean 2.65 Å", "Voronoi_volume_A3": 14.3}, "guest_off_that_site_A": 1.99, "guest_to_neighbours_A": {"Si": [2.31, 2.33, 2.33, 2.49, 2.63, 2.75, 2.81, 2.84], "Co": [2.67, 2.71, 2.75, 2.75, 3.07]}, "guest_Voronoi_volume_A3": 12.6, "largest_move_of_the_host_A": 1.25, "guest_Bader_charge_e": -0.84, "segregation_energy_eV": -0.6}}, {"form": "off its site, on the plane, with one Si site (the tightest) left empty 2.5 Å away", "such_places_per_nm2": 1.12, "r²SCAN": {"site_without_the_guest": {"neighbours": "4 Co at a mean 2.26 Å and 5 Si at a mean 2.59 Å", "Voronoi_volume_A3": 12.8}, "guest_off_that_site_A": 2.51, "guest_to_neighbours_A": {"Si": [2.42, 2.47, 2.48, 2.5, 2.55, 2.63, 2.67, 2.69], "Co": [2.71, 2.8, 2.8, 2.88, 2.9, 3.14]}, "guest_Voronoi_volume_A3": 13.0, "largest_move_of_the_host_A": 0.26, "guest_Bader_charge_e": -0.42, "segregation_energy_eV": -0.27}}], "lowest_form": {"segregation_energy_eV": {"r²SCAN": -1.29, "PBEsol": -1.19, "RPBE": -1.2}, "agreement": "The methods agree on the sign. In r²SCAN, PBEsol and RPBE the boundary binds the guest. They span 0.10 eV, or 8% of the largest."}, "cohesion": {"method": "The cell is parted at a weak cut, though not the weakest, by 13 Å of vacuum, with a dipole correction, and relaxed. The change in the work of separation is the guest's energy on the faces less that in its lowest form at the boundary (Rice and Wang's measure), so a positive one strengthens it and a negative one embrittles it. This is ideal brittle parting, with no plasticity, and it matters only as far as the guest gathers there. r²SCAN relaxed 4 of the potential's forms on the faces.", "lab_check": "Too few measurements could be compared to pass or fail our changes to cohesion in conducting compounds. r²SCAN had the right sign for 0 of 2 guests that mechanical tests find to strengthen NiAl's boundaries, or for 2 of 2 with the guest left where the cut finds it. No other compound was checked.", "doubts": ["Some of these results are doubtful; see the notes after them."], "with_the_guest_in_its_lowest_form_on_or_just_under_either_face": {"form": "2.2 Å beneath the outermost plane of a face that ends in Co and Si, with one Si site left empty 2.3 Å away", "r²SCAN": {"site_without_the_guest": {"neighbours": "4 Si at a mean 2.47 Å"}, "guest_off_that_site_A": 2.31, "guest_to_neighbours_A": {"Si": [2.32, 2.37, 2.39, 2.4, 2.74, 2.75, 2.76, 2.77], "Co": [2.61, 2.66, 2.69, 2.73, 3.05]}, "guest_Voronoi_volume_A3": 13.3, "largest_move_of_the_host_A": 0.63, "guest_Bader_charge_e": -0.78, "change_in_work_function_eV": -0.21, "segregation_energy_eV": -2.31}, "at_this_coverage": {"r²SCAN": {"J_m2": -0.18, "percent_of_the_clean_work": -5.4}}}, "with_the_guest_left_where_that_cut_finds_it": {"form": "0.3 Å beneath the outermost plane of a face that ends in Co and Si, with one Si site left empty on the other face", "r²SCAN": {"site_without_the_guest": {"neighbours": "2 Co at a mean 2.25 Å and 3 Si at a mean 2.55 Å"}, "guest_to_neighbours_A": {"Si": [2.29, 2.3, 2.42, 2.44, 2.53], "Co": [2.61, 2.68, 2.89]}, "largest_move_of_the_host_A": 0.17, "guest_Bader_charge_e": -0.92, "change_in_work_function_eV": -0.09, "segregation_energy_eV": -0.87}, "change_in_work_of_separation_eV_per_guest": {"r²SCAN": 0.42, "PBEsol": 0.45, "RPBE": 0.45}, "at_this_coverage": {"r²SCAN": {"J_m2": 0.08, "percent_of_the_clean_work": 2.2}}, "agreement": "The methods agree on the sign. In r²SCAN, PBEsol and RPBE it raises the work of this parting, which isn't the easiest. They span 0.03 eV, or 7% of the largest."}, "notes_on_the_results": {"doubts": ["In r²SCAN and RPBE, on the faces, the cell without the guest is magnetic, which may be an artefact.", "So its faces are metastable, and the value of a guest that disturbs them is unsure by up to about 0.6 eV."]}}, "structure": {"about": "The lowest form at the boundary, relaxed in r²SCAN, in Å, from the guest outwards. The boundary is normal to z.", "cell": [[10.631, 0.0, 0.0], [0.0, 8.405, 0.0], [0.0, 0.0, 24.816]], "atoms": "Ru 0.00 0.00 0.00; Si -0.76 -1.92 1.04; Si -0.45 2.02 -1.13; Si -0.79 1.00 1.98; Si -2.38 -0.04 0.10; Si 1.86 -1.53 0.90; Co 0.54 -2.43 -0.90; Co 0.65 2.49 0.87; Co 0.48 -0.80 2.61; Si -0.70 -1.10 -2.45; Si 1.83 0.92 2.02; Co 2.88 0.39 0.14; Co -2.15 0.65 -1.94; Si 2.04 2.17 -1.25; Si 1.81 -1.34 -2.85; Co 3.15 0.45 -2.42; Si -0.89 1.23 -3.81; Si -3.61 -1.78 1.04; Si -3.59 0.96 1.93; Co 0.40 2.94 -3.01; Co -2.25 3.28 -1.43; Si -0.85 4.16 0.18; Si 1.58 1.15 -3.81; Si -0.78 -3.63 -2.29; Si -0.79 3.40 2.68; Si -0.84 -2.48 3.55; Co -2.17 -3.37 1.85; Si 1.78 -4.07 0.22; Si -3.93 1.83 -0.97; Si -0.83 0.02 4.37; Co -2.16 1.73 3.53; Si -3.48 -1.09 -2.64; Co 0.29 -0.62 -4.50; Si 1.83 -2.45 3.52; Si 1.84 3.44 2.69; Si 1.81 0.04 4.39; Si 4.40 -1.54 0.99; Si 1.78 -3.85 -2.20; Si 4.75 -0.12 -0.95; Si 4.41 0.94 1.83; Co 3.15 -3.27 1.77; Co -2.04 -2.56 -3.81; Co 4.47 2.14 -1.15; Co 3.16 1.77 3.59; Si -3.40 1.24 -3.80; Si -3.51 -4.15 0.19; Co -4.90 -2.20 -0.92; Si -3.50 -3.50 -2.29; Si 4.48 -1.39 -2.98; Si -3.51 -2.47 3.54; Co -4.85 2.61 1.02; Si -3.52 0.05 4.37; Co -4.88 -0.79 2.67; Si -3.54 3.41 2.72; Co 3.17 -3.08 -3.74; Si -0.82 2.57 5.21; Co -2.16 -1.63 5.20; Co 0.51 -4.14 4.37; Si -0.84 3.81 -4.70; Si 1.82 -2.19 -5.41; Si -0.78 -2.21 -5.66; Si 4.74 1.34 -3.66; Co 0.49 0.86 6.05; Si 1.82 2.58 5.26; Si 4.51 -4.16 0.19; Si 4.44 -2.47 3.54; Co -4.54 3.02 -2.97; Si 1.83 3.69 -4.67; Si 4.47 0.06 4.39; Si 4.47 3.45 2.73; Co -2.14 2.10 -5.52; Co 3.13 -1.63 5.24; Si -0.86 0.35 -6.32; Si 4.56 -3.93 -2.18; Co 3.17 1.91 -5.27; Si 1.76 0.28 -6.23; Co -4.71 -0.50 -4.54; Si -3.52 2.56 5.20; Si -3.51 -2.15 -5.57; Si -3.38 3.86 -4.69; Si -0.83 -3.32 6.07; Si -0.82 -0.83 6.89; Si 1.82 -3.32 6.11; Si 1.84 -0.78 6.95; Si -3.47 0.38 -6.33; Si 4.48 2.59 5.26; Si 4.50 -2.17 -5.44; Si 4.55 3.69 -4.63; Co 0.54 -3.89 -6.37; Co -2.16 -1.33 -7.22; Co -4.85 -4.13 4.40; Si 4.54 0.32 -6.26; Si -3.50 -3.31 6.07; Si -3.49 -0.80 6.87; Co -4.83 0.89 6.08; Si -0.82 2.87 -7.23; Si 1.86 2.78 -7.08; Co 3.15 -1.33 -7.10; Si -0.88 1.66 7.71; Co -2.18 3.38 6.86; Co 0.52 1.15 -7.98; Si 1.75 1.75 7.75; Co 0.50 -2.46 7.81; Si 4.48 -3.30 6.12; Si 4.46 -0.78 6.92; Co 3.14 3.40 6.98; Si -3.50 2.87 -7.20; Si -3.47 1.68 7.73; Si -0.83 -3.04 -8.06; Si 1.85 -3.02 -8.01; Si 4.47 2.82 -7.06; Co -4.82 -3.85 -6.32; Co -2.16 -0.13 8.61; Si -0.83 -0.49 -8.87; Si 1.85 -0.51 -8.84; Si 4.53 1.75 7.77; Co 3.15 0.13 8.68; Si -3.49 -3.02 -8.02; Co -4.85 1.18 -8.02; Co -4.77 -2.43 7.81; Si -0.84 -4.15 8.50; Si -3.50 -0.48 -8.85; Si 4.48 -3.01 -7.97; Si 1.86 -1.59 9.43; Co 0.29 2.54 9.42; Si 1.79 4.17 8.70; Si -0.81 -1.78 9.63; Co -2.19 3.70 -8.91; Si 4.46 -0.51 -8.83; Si -0.81 2.01 -9.68; Co 0.51 -2.18 -9.72; Co 3.16 3.64 -8.74; Si 1.83 1.98 -9.67; Si -3.47 -4.17 8.56; Si -0.76 0.68 10.17; Si -3.44 -1.79 9.64; Si 1.77 1.04 10.24; Si 4.49 -1.58 9.40; Si 4.57 -4.19 8.54; Si -3.56 2.04 -9.73; Co -2.18 0.36 -10.55; Si -3.54 0.69 10.16; Si 4.46 1.99 -9.69; Co -4.71 2.56 9.50; Co -4.80 -2.17 -9.68; Co 3.15 0.28 -10.63; Co -2.08 -3.61 10.35; Co 3.29 -3.33 10.19; Si 4.57 0.86 10.23; Si -0.79 -3.90 -10.54; Si 1.84 -3.94 -10.46; Co -2.18 2.24 11.02; Si -0.74 -1.24 -11.40; Co 0.56 -0.71 11.50; Si 1.88 -1.45 -11.38; Co 0.47 2.83 -11.38; Si -3.54 -3.90 -10.57; Si 1.49 -2.83 11.47; Co 1.88 3.30 11.29; Si 4.50 -3.90 -10.33; Si -3.56 -1.26 -11.39; Si -0.36 3.66 11.44; Si -0.87 1.17 -12.20; Si 4.47 -1.46 -11.37; Si 1.78 1.19 -12.20; Si 4.22 3.14 11.27; Co -4.77 -0.65 11.53; Si -3.92 3.81 11.40; Si -3.49 1.21 -12.21; Si 5.09 -2.75 11.44; Co -4.96 2.91 -11.52; Si -2.10 -2.94 -12.39; Co 3.31 -3.39 -12.13; Si 4.56 1.01 -12.18"}, "run_times": ["relaxations with the learned potential PET-MAD, which propose the guest's sites, 3 runs (96 to 174 atoms): 38 to 821 s each on 16 vCPUs (AMD EPYC, Intel Xeon).", "r²SCAN relaxation, 14 runs (96 to 174 atoms): 70 to 887 s each on 8 vCPUs (AMD EPYC, AMD EPYC 9755, Intel Xeon).", "r²SCAN single point, with a search for lower electronic states, in the DFT code, 2 runs (96 atoms): 477 to 795 s each on 8 vCPUs (AMD EPYC).", "PBEsol stresses of the perfect crystal, for its lattice, in the DFT code (3 atoms): 6 s on 16 vCPUs (AMD EPYC).", "PBEsol single point, with a search for lower electronic states, in the DFT code, 2 runs (96 atoms): 176 to 221 s each on 8 vCPUs (AMD EPYC).", "RPBE stresses of the perfect crystal, for its lattice, in the DFT code (3 atoms): 6 s on 16 vCPUs (AMD EPYC).", "RPBE single point, with a search for lower electronic states, in the DFT code, 2 runs (96 atoms): 163 to 270 s each on 8 vCPUs (AMD EPYC).", "r²SCAN single point, with a search for lower electronic states, in the DFT code, 2 runs (174 atoms): 43 to 143 s each on one H200.", "r²SCAN single point, with a search for lower electronic states, in the DFT code, 6 runs (174 atoms): 697 to 1,256 s each on 16 vCPUs (AMD EPYC, Intel Xeon).", "r²SCAN single point, with a search for lower electronic states, in the DFT code, in which at least one calculation stopped for want of memory (174 atoms): 1,608 s on 16 vCPUs (Intel Xeon Platinum 8488C).", "r²SCAN single point, with a search for lower electronic states, in the DFT code (174 atoms): 1,976 s on 32 vCPUs (Intel Xeon).", "PBEsol single point, with a search for lower electronic states, in the DFT code, 5 runs (174 atoms): 21 to 47 s each on one H100.", "RPBE single point, with a search for lower electronic states, in the DFT code, 5 runs (174 atoms): 21 to 54 s each on one H100.", "r²SCAN relaxation (174 atoms): 28 s on one H200.", "r²SCAN relaxation, 6 runs (174 atoms): 32 to 80 s each on one H100.", "r²SCAN relaxation (174 atoms): 909 s on 16 vCPUs (AMD EPYC).", "r²SCAN single point, with a search for lower electronic states, in the DFT code, 2 runs (174 atoms): 148 to 205 s each on one H100."]}